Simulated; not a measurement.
{"formula": "YbZnF4", "space_group": "P2_1/c", "property": "orbital make-up of the electronic states", "method": {"name": "r²SCAN, with Löwdin's projections of the states", "program": "our DFT code", "known_error": "In our tests on 61 crystals, our DFT code and VASP agreed within 0.05 eV on a centre and 1 point on a share nine times in ten, but another choice of orbitals often changes a share by 10 to 60% of itself, and typically moves a centre by 0.1 eV, or by 0.3 for an early metal's d and 0.7 for a metal's p."}, "notes": ["Our DFT code projects the states on free atoms' orbitals, made orthogonal by Löwdin's method, and our own script averages over energy, so counts and shares are approximate.", "A shell's centre is the mean energy of the middle 80% of its filled states, over all its element's atoms, and its marks are the means around their 10% and 90% points. Its count includes its share of the bonds, so a formally empty shell has one too.", "What a shell has below the lowest energy that is counted, as in the 2s bands of N, O and F, is left out, so its count can be short.", "In our tests against measurement (in arXiv:1505.05245 and arXiv:2007.11150), r²SCAN put the d states of Zn and Cd 1.6 to 3.2 eV too high.", "Energies are from the Fermi level, and states are counted down to −12 eV, or −17 for Zn 3d. A shell may have gaps between its marks, so its centre is a mean and needn't be a level. Weight in a distant band can pull a mark far out, and the centre too.", "Densities of states are of both spins, and are converged to about 5%, except beside narrow peaks and in dips. Those at the Fermi level are averaged over about 0.1 eV, so beside a steep edge they take in its tail.", "The rest of the states lies in shells that aren't named, such as most elements' outer s, or in no orbital, as between the atoms. Most metals' empty p shells aren't projected on, so their neighbours' counts and shares take in part of that weight.", "The d shell of Yb is wide enough to take in part of the neighbours' states, so its weight in the filled states and at the Fermi level can be too high.", "These states are calculated without spin–orbit coupling, which would split Yb 4f.", "The remaining notes are on the crystal's structure and ground state.", "r²SCAN binds trivalent Yb too weakly, by about 0.6 eV for each Yb atom beyond its usual error, and divalent YbCl₂ by 0.4, in our tests against measurement. It also puts Yb's filled 4f levels too high, which narrows the gap of a compound of divalent Yb or closes it.", "r²SCAN can give a metal moments that are too large, or that the real one lacks, and can choose the wrong order."], "caution": "The crystal's structure or ground state is in some doubt; see the notes after the results.", "values": {"filled_shells": {"Yb 5d": {"electrons_per_atom": 0.9, "centre_eV": -7.39, "lower_mark_eV": -8.8, "upper_mark_eV": -4.6}, "Yb 4f": {"electrons_per_atom": 13.5, "centre_eV": -1.07, "lower_mark_eV": -1.5, "upper_mark_eV": -0.6}, "Zn 3d": {"electrons_per_atom": 10.0, "centre_eV": -7.54, "lower_mark_eV": -8.6, "upper_mark_eV": -5.8}, "F 2p": {"electrons_per_atom": 5.6, "centre_eV": -6.72, "lower_mark_eV": -8.5, "upper_mark_eV": -5.4}}, "states_at_the_fermi_level_per_eV_per_atom": 0.93, "mean_states_per_eV_per_atom_in_ranges_from_the_fermi_level": {"−1.5 to 0 eV": 1.44, "−0.3 to 0 eV": 0.28, "0 to 0.3 eV": 0.28, "0 to 1.5 eV": 0.11}, "shares_at_the_fermi_level_percent": {"Yb 4f": 98, "F 2p": 1, "the rest": 1}, "states_at_the_fermi_level_per_eV_per_atom_of_its_element": {"Yb 5d": 0.013, "Yb 4f": 5.47, "Zn 3d": 0.001, "F 2p": 0.015}}, "structure": {"cell": {"a": 6.572, "b": 6.785, "c": 7.841, "beta": 120.34}, "sites": [["Yb", "4e", 0.1867, 0.1288, 0.4183], ["Zn", "4e", 0.3641, 0.6157, 0.5832], ["F", "4e", 0.0862, 0.0315, 0.8651], ["F", "4e", 0.1464, 0.6556, 0.0478], ["F", "4e", 0.3206, 0.2408, 0.2255], ["F", "4e", 0.3952, 0.6221, 0.8624]], "relaxed_in": "r²SCAN", "starting_structure": "a guess, made by putting other elements into another crystal's structure, and relaxing or resizing it with learned potentials"}, "ground_state": {"method": "r²SCAN", "program": "our DFT code", "energy_above_hull_meV_per_atom": 112, "magnetic_order": "antiferromagnetic"}, "notes_on_the_results": {"notes": ["Within 1.5 eV of the Fermi level the density of states, per eV and atom and averaged over about 0.1 eV, is highest (6.34) at −1.20 eV. It stays above half of that from −1.28 to −1.07 eV. Within 1.5 eV of the Fermi level it is lowest (0.000) at +1.45 eV.", "The remaining notes are on the crystal's structure and ground state.", "Another structure of this formula, one built by analogy in space group I4_1/a, lies 32 meV per atom below the crystal.", "Against the structure on which the magnetic orders were first compared, the lowest one's relaxation shifts atoms by up to 0.06 Å.", "The ground state's Fermi level lies less than 0.1 eV above a gap of about 0.6 eV, with 2 electrons between them for every 24 atoms.", "With an open 4f shell on Yb, the crystal may really have a gap: in our tests r²SCAN left none in NaYbS₂, to which HSE06 gave 2.2 eV."]}, "run_times": {"this_property": ["Our DFT code, r²SCAN single point with density of states, with its SCF unconverged, 2 runs (24 atoms, 1,100-point k-mesh for the density of states, spin-polarised): 11 min (6×6×6 k-mesh) and 27 min (576 k-points) on 16 vCPUs (Intel Xeon).", "Our DFT code, r²SCAN single point with density of states (24 atoms, 6×6×6 k-mesh, 1,100-point k-mesh for the density of states, spin-polarised): 24 min on 32 vCPUs (Intel Xeon).", "Our DFT code, r²SCAN single point with density of states (24 atoms, 576 k-points, 1,100-point k-mesh for the density of states, spin-polarised): 22 min on 16 vCPUs (AMD EPYC).", "Our DFT code, r²SCAN single point with density of states, out of memory (24 atoms, 576 k-points, 1,100-point k-mesh for the density of states, spin-polarised): 5 s on 32 vCPUs (AMD EPYC).", "Together these used 29 vCPU-hours."]}}